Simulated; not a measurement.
{"formula": "NbSeS", "space_group": "R3m", "property": "effective masses", "method": {"name": "r²SCAN+rVV10 without spin–orbit coupling or phonons, as the bare bands' conductivity masses, averaged over each edge's carriers at 300 K", "program": "The DFT code and BoltzTraP2 26.3.1"}, "notes": ["A carrier's mass is the harmonic mean over directions.", "The distance to the next band is the least at one k-point, among the states within 0.1 eV of the edge.", "The masses are averaged over magnetic domains.", "The moments are held in their order, which a real crystal may have lost at 300 K. Another order, even of nearly the same energy, can halve or double a heavy mass.", "The magnetic cell is 4 times as large as the crystal's primitive cell. That folds the bands, so the next band can be the same one, brought from another wavevector.", "The remaining notes are on the crystal's structure and ground state.", "r²SCAN+rVV10 can choose the wrong magnetic order, or give one to a crystal that really has none."], "caution": "Some of these results are doubtful; see the notes after them.", "values": {"electron_mass_mₑ": 3.1, "electron_masses_by_direction_mₑ": {"in the ab plane": 2.2, "along c": 22}, "electron_density_of_states_mass_mₑ": 5.7, "effective_density_of_conduction_states_at_300_K_per_cm3": 3.4e+20, "distance_to_the_next_conduction_band_of_its_spin_eV": 0.09, "hole_mass_mₑ": 3.1, "hole_masses_by_direction_mₑ": {"in the ab plane": 2.2, "along c": 16}, "hole_density_of_states_mass_mₑ": 9.2, "effective_density_of_valence_states_at_300_K_per_cm3": 7e+20, "distance_to_the_next_valence_band_of_its_spin_eV": 0.14}, "structure": {"cell": {"a": 3.403, "c": 18.952}, "sites": [["Nb", "3a", 0, 0, 0], ["Se", "3a", 0, 0, 0.2428], ["S", "3a", 0, 0, 0.413]], "relaxed_in": "r²SCAN+rVV10", "starting_structure": "a calculated one from the Open Quantum Materials Database"}, "ground_state": {"method": "r²SCAN+rVV10", "program": "dft", "energy_above_hull_meV_per_atom": 13, "magnetic_order": "antiferromagnetic"}, "notes_on_the_results": {"notes": ["The gap of these bands, 0.23 eV, is well under HSE06's, 0.61, but HSE06 can overstate the gaps of such compounds, so either may be the nearer.", "The real crystal may be a metal, without these band edges.", "The remaining notes are on the crystal's structure and ground state.", "In its magnetic order, a distortion shifts atoms by up to 0.01 Å, which is averaged out in the structure that is given.", "Calculated moments can open a gap as narrow as this crystal's in one that is really a metal, as r²SCAN's do in TaSe₂, though a real gap may also be wider."], "on_the_method": {"known_error": "We have no test on magnets or on bands as narrow as its electrons' and holes', whose masses depend strongly on the functional, and whose real carriers often hop as small polarons."}}, "run_times": {"this_property": ["r²SCAN+rVV10 single point with band energies, 7 runs (12 atoms, 1,200 k-points, spin-polarised): from 68 s (bands at 2 k-points) to 2.1 min (bands at 320 k-points) on 16 vCPUs (AMD EPYC), summing to 11 min.", "BoltzTraP2, band interpolation and Boltzmann transport (12 atoms, 12 bands, 646 irreducible k-points): 35 s on 4 vCPUs (AMD EPYC).", "Together these used 3.0 vCPU-hours."]}}